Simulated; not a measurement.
{"formula": "Sc2FePtC", "space_group": "P4/mmm", "property": "electric field gradients and quadrupole couplings", "method": {"name": "r²SCAN", "program": "dft", "known_error": "These runs use the DFT code's usual PAW data, as the ground state did."}, "notes": ["The gradients are for atoms at rest. Vzz is the tensor's principal value of largest size. A coupling is the size of eQVzz/h, for the isotope's tabulated quadrupole moment Q (Stone, IAEA, INDC(NDS)-0833, 2021).", "Spin–orbit coupling is left out, which can move the gradients at and beside Pt. In our tests it moved some heavy elements' by next to nothing, and Bi's in Bi₂Se₃ by over half.", "We haven't compared a gradient at Pt with measurement, so the known error doesn't cover it.", "The gradients are those of the magnetic state, whose order, uneven filling of the orbitals or slight distortion can give a site a gradient or an asymmetry that the structure's symmetry forbids. Where it makes a site's atoms differ, the largest is given. An NQR line leaves out the hyperfine field of that order, which would split it.", "The remaining notes are on the crystal's structure and ground state.", "r²SCAN puts the magnetic metals Cr, Fe and Co too low in energy beside many of their compounds, so one that has been made can seem unstable, most of all where that element is among its competing phases.", "r²SCAN can give a metal moments that are too large, or that the real one lacks, and can choose the wrong order."], "caution": "Some of these results are doubtful; see the notes after them.", "values": {"sites": {"Sc": {"Vzz_1e21_V_per_m2": -7.62, "asymmetry": 0.15, "isotope": "45Sc", "quadrupole_coupling_size_MHz": 40.5, "highest_NQR_line_MHz": 8.67}, "Fe": {"Vzz_1e21_V_per_m2": -11.1, "asymmetry": 0.0}, "Pt": {"Vzz_1e21_V_per_m2": 17.2, "asymmetry": 0.0, "Vzz_axis": "along c"}, "C": {"Vzz_1e21_V_per_m2": -1.83, "asymmetry": 0.0}}}, "structure": {"cell": {"a": 4.542, "c": 3.643}, "sites": [["Sc", "2e", 0, 0.5, 0.5], ["Fe", "1a", 0, 0, 0], ["Pt", "1c", 0.5, 0.5, 0], ["C", "1b", 0, 0, 0.5]], "relaxed_in": "r²SCAN", "starting_structure": "a calculated one from the Alexandria database"}, "ground_state": {"method": "r²SCAN", "program": "dft", "energy_above_hull_meV_per_atom": 55, "magnetic_order": "antiferromagnetic"}, "notes_on_the_results": {"notes": ["By Löwdin's projections in the DFT code, Pt's d orbitals hold 9.09 electrons, and dxy + dx²−y² − (dxz + dyz)/2 − dz² is +0.03, with z along the axis of Vzz. These counts move charge from anions to cations, so they compare only between sites with like neighbours, and to about 0.03 electron. A positive imbalance makes Vzz more positive, but uneven p orbitals, which aren't counted, often outweigh it.", "The gradient at Pt is what is left of large parts that cancel.", "At Sc, Fe and C, a coarser mesh of k-points may change the gradient by up to a quarter, or by 0.04 × 10²¹ V/m² where it is small."]}, "run_times": {"this_property": ["r²SCAN single point with electric field gradients (10 atoms, 2,592 k-points, spin-polarised): 77 s on 16 vCPUs (Intel Xeon).", "r²SCAN single point with electric field gradients on a coarser k-mesh as a check (10 atoms, 1,176 k-points, spin-polarised): 1.8 min on 4 vCPUs (Intel Xeon).", "r²SCAN single point (10 atoms, 640 k-points, spin-polarised): 20 s on 16 vCPUs (AMD EPYC).", "Together these used 33 vCPU-minutes."]}}